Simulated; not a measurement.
{"formula": "NiGa3", "space_group": "Cmcm", "property": "relaxed structure and formation energy", "method": {"name": "r²SCAN", "program": "dft", "known_error": "On alloys and other crystals with few anions or none in our tests, it missed measured formation enthalpies by 0.05 eV per atom and volumes by 1.5% on average. Its competing phases and elements may have used any of our builds. Put on one zero, their energies agreed within 0.13 meV per atom in nine of ten, but about one magnetic run in fifty ended in another state."}, "notes": ["A learned potential took the relaxation's first steps, and DFT finished it. No distortion of lower symmetry was looked for, except any that an order of spins or orbitals brings, so the crystal may be unstable against one.", "The hull is built from a list of measured and predicted phases of these elements, in the same method. Most of those were relaxed by a learned potential and then loosely by DFT, which in a few left the potential's cell as it was.", "In our tests the cohesive energies of 22 transition metals missed by 0.4 eV per atom on average, and a compound carries its elements' errors in proportion.", "The states at the Fermi level are averaged over about 0.1 eV.", "A label such as Ga1 counts that element's sites, in the structure's order.", "The formation energy is relative to ferromagnetic fcc Ni and α-Ga."], "structure": {"cell": {"a": 3.622, "b": 8.513, "c": 7.647}, "sites": [["Ni", "4c", 0, 0.2173, 0.25], ["Ga", "4c", 0, 0.9322, 0.25], ["Ga", "8f", 0, 0.3564, 0.5448]], "relaxed_in": "r²SCAN", "before_relaxation": {"source": "a calculated one from the Alexandria database", "space_group": "Cmcm", "cell": {"a": 3.584, "b": 8.769, "c": 7.819}, "sites": [["Ni", "4c", 0, 0.222, 0.25], ["Ga", "4c", 0, 0.9372, 0.25], ["Ga", "8f", 0, 0.3583, 0.5443]]}}, "values": {"formation_energy_eV_per_atom": -0.197, "energy_above_hull_meV_per_atom": 84, "cohesive_energy_eV_per_atom": 3.49, "band_gap_eV": 0.0, "states_at_fermi_level_per_eV_per_atom": 0.25, "unenhanced_sommerfeld_coefficient_mJ_per_K2_per_mol_of_atoms": 0.59, "density_g_per_cm3": 7.55, "volume_Å3_per_atom": 14.74, "magnetic_order": "none", "dimensions_of_bonding": 3, "is_polar": false, "nearest_neighbours_Å": {"Ni–Ga": 2.43}, "neighbours": {"Ni": "9 Ga at 2.43 to 2.57 Å [tricapped trigonal prism]", "Ga1": "3 Ni (1 at 2.43 and 2 at 2.57 Å) and 10 Ga (2 at 2.91, 4 at 2.96 and 4 at 3.00 Å)", "Ga2": "3 Ni (2 at 2.48 and 1 at 2.55 Å) and 8 Ga at 2.54 to 3.00 Å"}, "shortest_distances_of_other_pairs_Å": {"Ni–Ni": 3.62}, "lowest_mixture_of_other_formulas": [{"formula": "Ni3Ga7", "space_group": "R-3m", "share_of_atoms": 0.833, "formation_energy_eV_per_atom": -0.337, "structure_is_from": "our own calculations"}, {"formula": "Ga", "share_of_atoms": 0.167}], "energy_above_that_mixture_meV_per_atom": 84}, "notes_on_the_results": {"notes": ["Another structure of this formula, one built by analogy with a form of NiAl₃, in space group Pnma, lies 14 meV per atom below the crystal. That structure has a formation energy of −0.211 eV per atom and 14.7 Å³ per atom, and is listed with 16 atoms in its primitive cell. On its own mesh of k-points, that structure's gap is zero in r²SCAN.", "No lower state came from starting with parallel spins."]}, "run_times": {"relaxation_and_ground_state": ["The learned potential PET-OMat, first guess at the structure, which DFT may not use (8 atoms): 9 s on 4 vCPUs (AMD EPYC).", "r²SCAN single point, 5 runs (8 atoms): from 9 s (288 k-points, light settings) to 21 s (800 k-points) on 4 vCPUs (AMD EPYC), summing to 72 s.", "r²SCAN relaxation, 2 runs (8 atoms): 13 s (384 k-points, 8 steps) and 17 s (800 k-points, 7 steps) on 16 vCPUs (AMD EPYC).", "r²SCAN single point with band energies (8 atoms, 432 k-points, bands at 333 k-points): 10 s on 16 vCPUs (AMD EPYC).", "Together these used 16 vCPU-minutes."]}}